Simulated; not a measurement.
{"formula": "NaLiBaSn", "space_group": "F-43m", "property": "plasma frequency and Fermi velocity", "method": {"name": "r²SCAN", "program": "The DFT code and BoltzTraP2 26.3.1", "known_error": "In our tests on 28 metals, its plasma frequencies missed the measured ones by 13% in the median and were mostly too high, most of all in the magnets Fe and FeSn, at 1.7 and 2.6 times the measured."}, "notes": ["BoltzTraP2 interpolated the bands from 165 irreducible k-points. The sums over the Fermi surface are at 300 K, without spin–orbit coupling. The plasma frequency is Drude's, unscreened. All electrons are taken to have one mean free path λ, which isn't calculated. Correlations that make electrons heavier are left out."], "caution": "Some of these results are doubtful; see the notes after them.", "values": {"plasma_frequency_eV": 1.19, "rms_fermi_velocity_1e5_m_per_s": 4.56, "resistivity_times_mean_free_path_1e-16_ohm_m2": 162}, "structure": {"cell": {"a": 7.668}, "sites": [["Na", "4a", 0, 0, 0], ["Li", "4b", 0.5, 0.5, 0.5], ["Ba", "4c", 0.25, 0.25, 0.25], ["Sn", "4d", 0.75, 0.75, 0.75]], "relaxed_in": "r²SCAN", "starting_structure": "a calculated one from the Alexandria database"}, "ground_state": {"method": "r²SCAN", "program": "dft", "energy_above_hull_meV_per_atom": 51, "magnetic_order": "none"}, "notes_on_the_results": {"notes": ["On their own k-mesh, these sums have 0.074 states per eV and atom at the Fermi level.", "In this method it has few carriers, whose number rests on a slight overlap of the bands, so these figures are only rough."]}, "run_times": {"this_property": ["r²SCAN single point with band energies, 5 runs (4 atoms, 432 k-points): from 8 s (bands at 35 k-points) to 24 s (bands at 320 k-points) on 4 vCPUs (Intel Xeon), summing to 81 s.", "BoltzTraP2, band interpolation and Boltzmann transport, 3 runs (4 atoms, 4 bands): from 4 s (35 irreducible k-points) to 4 s (165 irreducible k-points) on 4 vCPUs (AMD EPYC), summing to 12 s.", "Together these used 6.2 vCPU-minutes."]}}